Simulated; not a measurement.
{"series": "Loss of NO from M(CO)3(NO) as a neutral molecule, in the gas", "what_changes": "the central atom, M", "about": "These values are gathered from the members' own records, and the series may have further members that aren't given here. A pair of members is compared in the methods that have both. The methods disagree on it if two put it in opposite orders, each by more than any stated margin, and it's otherwise too close to tell if one is within that margin. Signs are counted likewise. A percentage is null where the mean size is within the margin. Agreement between methods doesn't show that they're right.", "quantities": [{"quantity": "the reaction's enthalpy at 298 K, in kJ/mol", "methods_and_checks": ["Single points, in Gaussian bases, on PBE0-D3(BJ) structures, with shared vibrational and spin–orbit terms. CCSD(T) is in a triple-zeta basis, with MP2's correction to quadruple zeta. A member may never have been made. The check that follows covers only the members that are marked as within it. On 25 measured binding enthalpies of neutral ligands (mostly CO on transition metals, and amines and ethers on group 13), ωB97M-V is off by a mean of 13 kJ/mol (12%), and misses the marks that were set beforehand."], "members": [{"member": "Co(CO)3(NO)", "note": "ωB97M-V's reaction energy is 95 kJ/mol below CCSD(T)'s 255 (both electronic), so the main value is unsure. In ωB97M-V, Co(CO)3(NO) is a mixture of spins (⟨S²⟩ is 0.51, against 0.00 for a pure singlet), and its energy isn't corrected for that. The DFT code warned of Co(CO)3(NO) in r²SCAN-D4 (changed spin), so that method's value is less sure. CCSD(T) is unsure for Co(CO)3(NO), whose T1 diagnostic is 0.048. The DFT code warned of Co(CO)3(NO) in CCSD(T) (failed full ci check, reference not lowest), so that method's value is less sure. Its own record has more doubts.", "ωB97M-V": 151.4, "PBE0-D3(BJ)": 180.5, "r²SCAN-D4": 264.5, "ωB97M(2)": 322.4, "CCSD(T)": 246.4}, {"member": "Rh(CO)3(NO)", "note": "ωB97M-V's reaction energy is 54 kJ/mol below CCSD(T)'s 171 (both electronic), so the main value is unsure.", "ωB97M-V": 110.4, "PBE0-D3(BJ)": 142.2, "r²SCAN-D4": 190.4, "ωB97M(2)": 188.3, "CCSD(T)": 164.1}, {"member": "Ir(CO)3(NO)", "note": "ωB97M-V's reaction energy is 29 kJ/mol below CCSD(T)'s 191 (both electronic), so the main value is unsure.", "ωB97M-V": 154.6, "PBE0-D3(BJ)": 184.6, "r²SCAN-D4": 218.1, "ωB97M(2)": 203.9, "CCSD(T)": 183.8}], "agreement": {"margin": 4.0, "all methods": {"on_each_member's_sign": {"agree": 3, "disagree": 0}, "on_each_pair's_order": {"agree": 2, "disagree": 1}}, "PBE0-D3(BJ) against ωB97M-V": {"on_each_member's_sign": {"agree": 3, "disagree": 0}, "on_each_pair's_order": {"agree": 2, "disagree": 0, "too_close_to_tell": 1}, "mean_difference": 30.3, "mean_absolute_difference_as_percent_of_the_mean_size": 21.8, "mean_absolute_difference_in_changes_between_members_as_percent_of_their_mean_size": 6.1}, "r²SCAN-D4 against ωB97M-V": {"on_each_member's_sign": {"agree": 3, "disagree": 0}, "on_each_pair's_order": {"agree": 2, "disagree": 0, "too_close_to_tell": 1}, "mean_difference": 85.5, "mean_absolute_difference_as_percent_of_the_mean_size": 61.6, "mean_absolute_difference_in_changes_between_members_as_percent_of_their_mean_size": 112.2}, "ωB97M(2) against ωB97M-V": {"on_each_member's_sign": {"agree": 3, "disagree": 0}, "on_each_pair's_order": {"agree": 2, "disagree": 0, "too_close_to_tell": 1}, "mean_difference": 99.4, "mean_absolute_difference_as_percent_of_the_mean_size": 71.6, "mean_absolute_difference_in_changes_between_members_as_percent_of_their_mean_size": 275.3}, "CCSD(T) against ωB97M-V": {"on_each_member's_sign": {"agree": 3, "disagree": 0}, "on_each_pair's_order": {"agree": 2, "disagree": 0, "too_close_to_tell": 1}, "mean_difference": 59.3, "mean_absolute_difference_as_percent_of_the_mean_size": 42.7, "mean_absolute_difference_in_changes_between_members_as_percent_of_their_mean_size": 148.9}}}, {"quantity": "the length of the bond that breaks, in Å", "methods_and_checks": ["Relaxed in PBE0-D3(BJ), in the DFT code. On 33 measured gas-phase bond lengths, PBE0-D3(BJ) is off by a mean of 0.009 Å (0.5%), and passes the marks that were set beforehand."], "members": [{"member": "Co(CO)3(NO)", "PBE0-D3(BJ)": 1.649}, {"member": "Rh(CO)3(NO)", "PBE0-D3(BJ)": 1.781}, {"member": "Ir(CO)3(NO)", "PBE0-D3(BJ)": 1.78}]}]}